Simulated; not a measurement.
{"material": "A free film of tetragonal (P4₂/nmc) ZrO2 with (101) faces, 5 layers of cations thick, at its crystal's own lattice, with 1 × (3 O replaced by 2 N) on each face of the cell", "series": ["A free film of tetragonal (P4₂/nmc) ZrO2 with (101) faces, 5 layers of cations thick, at its crystal's own lattice, with both faces ended alike. What changes is the ending.", "A free film of a compound in the phase tetragonal (P4₂/nmc) with (101) faces, 5 layers of cations thick, at its crystal's own lattice, with 1 × (3 O replaced by 2 N) on each face of the cell. What changes is the compound.", "A free film of ZrO2 with faces that come from the fluorite cube's {111}, 5 layers of cations thick, at its crystal's own lattice, with 1 × (3 O replaced by 2 N) on each face of the cell. What changes is the phase and its face."], "method": "Plane-wave PAW DFT in VASP 6.6.1, with static nuclei and a 600 eV cutoff, on a neutral periodic film of Zr20O34N4 with 14 Å of vacuum and a dipole correction. It was cut from the crystal's r²SCAN+rVV10 structure (indexed on a cell of 3.595, 3.595 and 5.204 Å at 90.0°, 90.0° and 90.0°), with a face of 7.189 × 7.275 Å at 60.4°. Energies are on a 1×2 k-mesh that is shifted off Γ. Levels are on a 2×2 one with Γ, which can miss a band's edge, and so are HSE06's energies, as differences from r²SCAN+rVV10's. One-shot HSE06 is HSE06's energy and levels on r²SCAN+rVV10's orbitals, without self-consistency. There is no vibrational energy, substrate or electrode. The learned potential PET-MAD, with an electrostatic term of ours, relaxed 599 arrangements of a face on 1 cut of the crystal, with the inside held, and then 77 whole films. It also relaxed 29 starts made from the forms that like films take at another thickness or strain, in a smaller cell or in a like compound. With steps from PET-MAD, r²SCAN+rVV10 relaxed 5 structures, and this is the lowest that keeps the phase. The others ended -0.03, -0.06, +0.56 and +0.60 eV from it. No larger cell was searched, and no other phase unless this film or a like one fell into it. Every atom was free, with no symmetry. The other functionals' values are single points on that structure and on its crystal's. By our own marks, a film keeps its phase if at most a twentieth of its middle layers' bonds break, as few are new, and as vectors they lie within 0.3 Å of the crystal's on average, and keep 40% of the differences between their lengths. A bond that moves by over 1.2 Å counts as broken.", "known_errors": ["We have no measured energy for this sort of ending.", "The crystals' ionisation energies in HSE06, one-shot or self-consistent, against 9 from photoemission on oxides and GaN: 7% off on average (our mark is 10%), and 3 are too large in size; the changes between them are 71% off (mark 50%), and 24 of 27 go the right way. This missed our marks.", "A search with twice the effort, from another seed, found a lower form, by over 0.02 J/m², in 3 of 34 films with an ending or moved ions that keep their phase. The largest gain was 0.09 J/m², or 8% of their mean surface energy.", "The records give the forms so found, but a film with no such start may have missed as much.", "In PBEsol, Quantum ESPRESSO's energies for each area differ from VASP's by 1.1% on average, in 82 of our bare films.", "On average over the 319 of our bare ZrO2 films that had both, one-shot HSE06 differs from self-consistent HSE06 by 0.2% in the energy for each area, +0.05 eV (+0.6%) in the ionisation energy and +0.12 eV (+2.4%) in the gap."], "doubts": ["Some of these results are doubtful; see the notes after them."], "thickness_at_the_crystal's_density_nm": 1.48, "r²SCAN+rVV10_phase": "Of the 64 bonds that its middle has as cut, it has broken 2, and it has made 0 new. As vectors they lie 0.16 Å from the crystal's, and have 110% of the differences between their lengths. The coordination there is 6.3. So it keeps its phase. It is only metastable, as another film that was found lies 0.06 eV a cell (3 meV per cation) lower in r²SCAN+rVV10, at the same lattice. Of the 64 bonds that that one's middle has as cut, it has broken 6, and it has made 0 new. As vectors they lie 0.23 Å from the crystal's, and have 118% of the differences between their lengths. The coordination there is 6.1. So it narrowly fails our marks, and is counted as having left its phase, though it may only be a distorted form of that. Of the compound's crystals that we calculated, each turned and strained to fit, the nearest to its middle is tetragonal (P4₂/nmc), with the atoms a root-mean-square 0.18 Å off, and the next is cubic P-43m (the rhombohedral R3m phase before any strain), at 0.25 Å. That is no close fit.", "energies": {"about": "The film's energy over that of its crystal and the gases, for the area of its two faces, so it's their mean. The cell takes up 4 NH3 and gives off 6 H2O, as free molecules at 0 K.", "surface_energy_J_per_m2": {"r²SCAN+rVV10": 3.213, "r²SCAN": 2.929, "PBEsol": 2.725, "LDA": 3.147, "one-shot HSE06": 2.684, "spread_as_percent_of_the_main_value": 16}, "the_compound's_usual_phase": "monoclinic (P2₁/c)", "the_film's_energy_over_that_phase's_crystal_and_the_gases_meV_per_cation": {"r²SCAN+rVV10": 972.8, "r²SCAN": 911.2, "PBEsol": 852.0, "LDA": 948.0, "one-shot HSE06": 858.3}, "its_own_crystal's_part_of_that_meV_per_cation": {"r²SCAN+rVV10": 60.9, "r²SCAN": 79.8, "PBEsol": 78.7, "LDA": 54.7, "one-shot HSE06": 96.6}, "coverage": "2.20 × (3 O replaced by 2 N) per nm²", "energy_of_the_change_from_the_bare_film_eV": {"for": "each (3 O replaced by 2 N)", "r²SCAN+rVV10": 4.973, "r²SCAN": 4.798, "PBEsol": 4.353, "LDA": 4.928, "one-shot HSE06": 4.325, "methods_agree_on_the_sign": "yes"}}, "r²SCAN+rVV10_stress": {"about": "The film's stress beyond its crystal's, as the mean of its two faces. It's positive where a face would shrink, and x is along the cell's first axis.", "surface_stress_N_per_m": {"xx": 5.25, "yy": 2.95, "xy": 0.52}}, "levels_eV": {"the_top's_vacuum_over_the_bottom's": {"r²SCAN+rVV10": 0.35, "r²SCAN": 0.35, "PBEsol": 0.33, "LDA": 0.32}, "about_the_edges": "Against the vacuum beside each face. The film's own edges are its last filled and first empty levels, wherever in the film they lie. The crystal's edges are those of the bulk, placed by the mean potential at the middle layers' cations, so they leave out surface states and confinement.", "the_film's_own_edges": {"r²SCAN+rVV10": {"top": {"ionisation_energy": 6.24, "electron_affinity": 2.55}, "bottom": {"ionisation_energy": 5.89, "electron_affinity": 2.2}, "gap": 3.69}, "one-shot HSE06": {"top": {"ionisation_energy": 6.81, "electron_affinity": 2.1}, "bottom": {"ionisation_energy": 6.46, "electron_affinity": 1.74}, "gap": 4.72}}, "the_crystal's_edges": {"r²SCAN+rVV10": {"top": {"ionisation_energy": 7.28, "electron_affinity": 2.7}, "bottom": {"ionisation_energy": 6.93, "electron_affinity": 2.34}, "gap": 4.59}, "one-shot HSE06": {"top": {"ionisation_energy": 8.0, "electron_affinity": 2.21}, "bottom": {"ionisation_energy": 7.65, "electron_affinity": 1.86}, "gap": 5.79}}, "change_in_the_crystal's_ionisation_energy_from_the_bare_film_as_the_faces'_mean": {"r²SCAN+rVV10": -0.47, "one-shot HSE06": -0.48, "methods_agree_on_the_sign": "yes"}}, "r²SCAN+rVV10_structure": {"about": "Coordinations are Hoppe's effective ones, with their weighted bond lengths. An anion's charge is Bader's, with its hydrogens'. A face's anions are those down to 1.2 Å under its outer layer of cations.", "space_group_within_0.05_A": "P1", "its_cut_leaves_two_like_faces": true, "the_crystal": {"coordination": 6.7, "bond_A": 2.156, "bader_charge_e": 2.69, "anions": ["8 O on 4 cations at 2.23 Å, -1.34 e"]}, "layers_of_cations_from_the_top": {"coordination": [5.5, 6.4, 6.3, 6.3, 5.5], "bond_A": [2.128, 2.164, 2.145, 2.16, 2.12], "bader_charge_e": [2.57, 2.65, 2.68, 2.63, 2.59]}, "spacings_between_them_A": [2.925, 3.017, 3.034, 2.88], "their_changes_from_the_crystal's_percent": [-1.1, 2.0, 2.6, -2.6], "each_face's_anions_and_any_foreign_ones_inside": {"top": ["1 N on 3 cations at 2.12 Å, -1.65 e", "1 O on 2 cations at 2.03 Å, -1.33 e", "2 O on 3 cations at 2.20 Å, -1.36 e", "3 O on 4 cations at 2.18 Å, -1.35 e"], "bottom": ["1 N on 4 cations at 2.15 Å, -1.70 e", "1 O on 2 cations at 2.00 Å, -1.31 e", "3 O on 3 cations at 2.20 Å, -1.35 e", "2 O on 4 cations at 2.18 Å, -1.35 e"], "inside": ["2 N on 4 cations at 2.17 Å, -1.69 e"]}, "cell_A": [[7.189, 0.0, 0.0], [3.595, 6.325, 0.0], [0.0, 0.0, 27.5]], "fractional_positions": {"N": "0.9433 0.6023 0.7460; 0.3150 0.3987 0.6376; 0.6030 0.2617 0.3628; 0.7831 0.9028 0.3094", "O": "0.5072 0.4776 0.7415; 0.9349 0.0951 0.7397; 0.4620 0.0917 0.7391; 0.1113 0.2661 0.6916; 0.1439 0.7539 0.6891; 0.5954 0.7457 0.6880; 0.7497 0.9787 0.6486; 0.7889 0.3902 0.6390; 0.2680 0.9603 0.6367; 0.9323 0.6244 0.5954; 0.4468 0.6229 0.5852; 0.9585 0.0481 0.5780; 0.4779 0.0561 0.5760; 0.0943 0.2911 0.5355; 0.6118 0.2856 0.5313; 0.1411 0.7087 0.5247; 0.6465 0.7144 0.5198; 0.2727 0.9417 0.4797; 0.7821 0.9465 0.4785; 0.3111 0.3709 0.4708; 0.8275 0.3638 0.4650; 0.4445 0.5975 0.4254; 0.9648 0.6102 0.4232; 0.4737 0.0364 0.4151; 0.9890 0.0335 0.4033; 0.6517 0.6930 0.3644; 0.1297 0.2756 0.3610; 0.1816 0.6704 0.3523; 0.3204 0.9158 0.3136; 0.8109 0.3861 0.3076; 0.4509 0.5713 0.2620; 0.9977 0.5513 0.2609; 0.4071 0.1895 0.2588; 0.9873 0.0557 0.2540", "Zr": "0.7896 0.9121 0.7215; 0.7925 0.4370 0.7183; 0.2642 0.4370 0.7166; 0.2646 0.9613 0.7106; 0.6139 0.7656 0.6128; 0.1354 0.7463 0.6127; 0.1236 0.2772 0.6104; 0.6201 0.2575 0.6056; 0.9596 0.0789 0.5048; 0.4540 0.5856 0.5014; 0.4685 0.0678 0.5001; 0.9607 0.5799 0.4963; 0.3016 0.3977 0.3967; 0.7982 0.3783 0.3903; 0.3100 0.8876 0.3897; 0.7862 0.9097 0.3846; 0.6571 0.6991 0.2908; 0.6530 0.2169 0.2861; 0.1327 0.2235 0.2842; 0.1273 0.7426 0.2812"}}, "notes_on_the_results": {"doubts": ["No barrier towards the lower film was calculated, so this one may only rest on a shoulder on the way there."]}, "run_times": ["a crystal's r²SCAN+rVV10 relaxation in VASP, with steps from PET-MAD, 10 runs (12 to 24 atoms): 274 to 1,537 s each on 16 vCPUs (AMD EPYC, Intel Xeon).", "a search of the faces with the learned potential PET-MAD, 5 runs (58 to 60 atoms): 182 to 704 s each on 16 vCPUs (AMD EPYC, Intel Xeon).", "a film's r²SCAN+rVV10 relaxation in VASP, with steps from PET-MAD, 7 runs (58 to 60 atoms): 644 to 1,482 s each on 16 vCPUs (AMD EPYC, Intel Xeon).", "relaxations with the learned potential PET-MAD, 7 runs (58 to 60 atoms): 54 to 120 s each on 8 vCPUs (AMD EPYC, Intel Xeon).", "a film's single points in VASP, in r²SCAN+rVV10, r²SCAN, PBEsol and the LDA, with Bader's charges by critic2, 2 runs (58 to 60 atoms): 1,341 to 1,473 s each on 16 vCPUs (AMD EPYC).", "a film's one-shot HSE06 single point in VASP, after one in r²SCAN+rVV10, 2 runs (58 to 60 atoms): 1,115 to 1,284 s each on 16 vCPUs (AMD EPYC).", "a crystal's single points in VASP, in r²SCAN+rVV10, r²SCAN, PBEsol and the LDA, with Bader's charges by critic2 (12 atoms): 263 s on 8 vCPUs (AMD EPYC).", "a crystal's one-shot HSE06 single point in VASP, after one in r²SCAN+rVV10, 3 runs (12 atoms): 183 to 312 s each on 8 vCPUs (AMD EPYC).", "a crystal's single points in VASP, in r²SCAN+rVV10, r²SCAN, PBEsol and the LDA, with Bader's charges by critic2, 2 runs (12 atoms): 155 to 179 s each on 16 vCPUs (AMD EPYC).", "a crystal's r²SCAN+rVV10 relaxation in VASP, with steps from PET-MAD, 2 runs (12 atoms): 330 to 446 s each on 8 vCPUs (Intel Xeon).", "a molecule's r²SCAN+rVV10 relaxation in VASP, and its single points in the other functionals, 2 runs (3 to 4 atoms): 344 to 457 s each on 16 vCPUs (AMD EPYC, Intel Xeon)."]}